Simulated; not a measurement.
{"formula": "Tb2Ti2O5S2", "space_group": "I4/mmm", "property": "point defect", "of": {"defect": "S vacancy"}, "method": {"name": "HSE06 supercell at one k-point, with the atoms held where r²SCAN left them after a search in PBEsol, and corrected for its size", "program": "VASP 6.6.1, with our DFT code for the band gap and the permittivities, and pydefect 0.10.1 for the correction", "known_error": "Seven anion vacancies' levels were 0.5 eV from measured ones on average."}, "notes": ["Charges from +2 to 0 were calculated, in a supercell of 99 atoms whose images lie 11.3 Å apart. There, at one mean-value k-point, away from Γ, VASP relaxed five defect structures with PBEsol, and then, with r²SCAN, the best at each charge that the defect held. A relaxation stops, often at its first step in the second functional, once it is predicted to gain under 4 meV more in the first or 8 meV in the second, and that gain is counted. One that runs out of steps may have up to 50 meV left. The size correction (after Kumagai and Oba) uses a static permittivity of 24 to 42 by axis.", "The remaining notes are on the crystal's structure and ground state.", "Tb is calculated as trivalent, with its 4f electrons held in the core, so their moment and levels are left out. Its PAW file is pslibrary's, regenerated with an added f projector that was set by agreement with VASP.", "Tb's filled 4f level can really lie above the anions' bands, and narrow the gap greatly."], "caution": "Some of these results are doubtful; see the notes after them.", "values": {"host_band_gap_eV": 1.89, "stable_charges": [2, 1, 0], "further_charges_may_be_stable": true, "transition_levels": [{"charges": "+2/+1", "above_valence_band_eV": null, "below_conduction_band_eV": null}, {"charges": "+1/0", "above_valence_band_eV": null, "below_conduction_band_eV": null}]}, "structure": {"cell": {"a": 3.778, "c": 22.951}, "sites": [["Tb", "4e", 0, 0, 0.3339], ["Ti", "4e", 0, 0, 0.0783], ["O", "2a", 0, 0, 0], ["O", "8g", 0, 0.5, 0.099], ["S", "4e", 0, 0, 0.2046]], "relaxed_in": "r²SCAN", "starting_structure": "a measured one from the Crystallography Open Database"}, "ground_state": {"method": "r²SCAN", "program": "our DFT code", "energy_above_hull_meV_per_atom": 0, "magnetic_order_without_4f_moments": "none"}, "notes_on_the_results": {"notes": ["VASP then ran HSE06 on two of the defect's structures and on the perfect cell, with the atoms held. Those are the states that were stable in r²SCAN or might become so, and the hybrid hasn't tested any other charge. The valence-band top is the perfect cell's highest level, moved by r²SCAN's step from its k-point to the true top, and the gap of 1.9 eV is HSE06's by our DFT code. The 4f electrons of Tb are held in the core, so any band edge, level or trapping that they would bring is left out.", "A carrier is widely spread in the hybrid. In so small a cell its exchange with itself and the size correction then make its level too deep, so that isn't settled.", "As the Fermi level rises through the gap, the defect's charge goes from +2 to +1, then 0. (+2/+1) isn't settled, and came out 1.73 eV above the valence-band top and 0.16 eV below the conduction-band bottom. (+1/0) isn't settled: at a charge of 0, a further electron may well be held like the one before it, but this method can't show by how much. It isn't known whether the defect can turn negative.", "Counting from the valence-band top, the study from r²SCAN's energies, in the same gap, has (+2/+1) shallow, about 0.039 eV from the conduction-band bottom by a hydrogen-like model; (+1/0) shallow, under 0.01 eV from the conduction-band bottom by a hydrogen-like model.", "At a charge of +2, its 5 nearest Tb (at first 2.81 to 2.97 Å away) move about 0.1 Å outwards, its nearest Ti (at first 2.90 Å away) moves about 0.05 Å outwards, its 4 nearest O (at first 3.07 Å away) move about 0.15 Å inwards, and its 4 nearest S (at first 3.39 Å away) move about 0.15 Å inwards. At a charge of +1, with one unpaired electron and 79% of the atoms' spin on eight Ti, its 5 nearest Tb (at first 2.81 to 2.97 Å away) move about 0.1 Å outwards, its nearest Ti (at first 2.90 Å away) moves by under 0.05 Å on average, its 4 nearest O (at first 3.07 Å away) move about 0.15 Å inwards, and its 4 nearest S (at first 3.39 Å away) move about 0.15 Å inwards.", "At a charge of +1 a carrier has a wide orbital, which in so small a cell gains up to 0.09 eV too much by exchange with itself, so it may be bound that much less.", "The remaining notes are on the crystal's structure and ground state.", "At its size, the gap in r²SCAN is typically 20 to 40% too narrow, by our tests, and can be under half the real one."]}, "run_times": {"this_property": ["Our DFT code, r²SCAN single point (11 atoms, 72 k-points): 11 s on 4 vCPUs (AMD EPYC).", "Our DFT code, HSE06 single point with band energies (11 atoms, 147 k-points, bands at 1 k-point): 84 s on 16 vCPUs (AMD EPYC).", "Our DFT code, r²SCAN single point with band energies (11 atoms, 144 k-points, bands at 4 k-points): 11 s on 4 vCPUs (AMD EPYC).", "Our DFT code, r²SCAN DFPT Γ-point phonons, permittivity and Born charges with their ground state (11 atoms, 128 k-points, 512-point k-mesh for the field's response in a reduced basis, 1,536-point k-mesh for the sum of the electric susceptibility): 8.1 min on 16 vCPUs (AMD EPYC).", "pydefect, finite-size charge corrections, 8 runs: 2 to 3 s each on 4 vCPUs (AMD EPYC), summing to 21 s.", "Its runs, timed or not, include those on the perfect crystal, and the semilocal search for the defect's structures."]}}